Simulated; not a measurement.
{"formula": "KYRuH6", "space_group": "F-43m", "property": "electric field gradients and quadrupole couplings", "method": {"name": "r²SCAN", "program": "dft", "known_error": "In our tests on 74 crystals, 83 quadrupole couplings of various elements lay typically 10% from the measured ones, and within 25% four times in five, though small ones can be far off."}, "notes": ["The gradients are for atoms at rest. Vzz is the tensor's principal value of largest size. A coupling is the size of eQVzz/h, for the isotope's tabulated quadrupole moment Q (Stone, IAEA, INDC(NDS)-0833, 2021).", "Our tests had no ²H.", "The remaining notes are on the crystal's structure and ground state.", "The gap in r²SCAN is typically 20 to 30% too narrow, by our tests."], "structure": {"cell": {"a": 7.286}, "sites": [["K", "4a", 0, 0, 0], ["Y", "4b", 0.5, 0.5, 0.5], ["Ru", "4c", 0.25, 0.25, 0.25], ["H", "24g", 0.0154, 0.25, 0.25]], "relaxed_in": "r²SCAN", "starting_structure": "a calculated one, made by putting other elements into a structure from the Materials Project or the Crystallography Open Database and relaxing it with the learned potential PET-OMat"}, "values": {"sites": {"K": {"Vzz_1e21_V_per_m2": 0.0}, "Y": {"Vzz_1e21_V_per_m2": 0.0}, "Ru": {"Vzz_1e21_V_per_m2": 0.0}, "H": {"Vzz_1e21_V_per_m2": 0.85, "asymmetry": 0.06, "Vzz_axis": "along ⟨100⟩ (towards a neighbouring Ru)", "isotope": "2H", "quadrupole_coupling_size_MHz": 0.059, "highest_NQR_line_MHz": 0.045}}}, "ground_state": {"method": "r²SCAN", "program": "dft", "energy_above_hull_meV_per_atom": 0, "magnetic_order": "none"}, "notes_on_the_results": {"notes": ["Among the atoms of H, Vzz lies along 3 different directions."]}, "run_times": {"this_property": ["r²SCAN single point with electric field gradients (9 atoms, 7×7×7 k-mesh): 8 s on 4 vCPUs (Intel Xeon)."]}}